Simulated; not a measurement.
{"formula": "C22H22Ag2N8O6S2", "space_group": "P-1", "property": "band gap", "method": {"name": "HSE06, without phonons or spin–orbit coupling, but for the values that name the coupling", "program": "dft", "known_error": ""}, "notes": ["Coordinates of k are in the reciprocal axes of the conventional cell."], "values": {"band_gap_eV": 3.75, "gap_type": "indirect, but nearly direct", "valence_top_at": "zone-boundary point k = (0, 0, 0.5)", "conduction_bottom_at": "zone-boundary point k = (0, 0.5, 0)", "least_direct_gap_eV": 3.76, "least_direct_gap_at": "zone-boundary point k = (0, 0, 0.5)", "band_gap_with_spin_orbit_eV": 3.74}, "structure": {"cell": {"a": 8.431, "b": 8.784, "c": 10.114, "alpha": 63.76, "beta": 77.18, "gamma": 67.69}, "sites": [["Ag", "2i", 0.2237, 0.4576, 0.2207], ["C", "2i", 0.0171, 0.9684, 0.4422], ["C", "2i", 0.1048, 0.092, 0.5798], ["C", "2i", 0.1422, 0.4817, 0.6114], ["C", "2i", 0.1479, 0.2983, 0.8419], ["C", "2i", 0.174, 0.9701, 0.3537], ["C", "2i", 0.2546, 0.0903, 0.4923], ["C", "2i", 0.2295, 0.696, 0.8472], ["C", "2i", 0.2894, 0.0288, 0.379], ["C", "2i", 0.3077, 0.3705, 0.6346], ["C", "2i", 0.3855, 0.6101, 0.7952], ["C", "2i", 0.4325, 0.7583, 0.8979], ["O", "2i", 0.0859, 0.9536, 0.1274], ["O", "2i", 0.2987, 0.6924, 0.2871], ["O", "2i", 0.3706, 0.963, 0.1184], ["N", "2i", 0.0431, 0.4354, 0.7419], ["N", "2i", 0.2622, 0.7892, 0.9111], ["N", "2i", 0.3082, 0.2554, 0.7806], ["N", "2i", 0.4887, 0.3497, 0.1727], ["H", "2i", 0.0793, 0.1388, 0.6674], ["H", "2i", 0.0899, 0.5897, 0.511], ["H", "2i", 0.1125, 0.2249, 0.9553], ["H", "2i", 0.1012, 0.702, 0.841], ["H", "2i", 0.173, 0.8684, 0.9604], ["H", "2i", 0.347, 0.1368, 0.51], ["H", "2i", 0.4073, 0.0294, 0.3099], ["H", "2i", 0.4164, 0.1621, 0.8346], ["H", "2i", 0.4231, 0.3662, 0.5625], ["H", "2i", 0.417, 0.5229, 0.7383], ["H", "2i", 0.4931, 0.8145, 0.9402], ["S", "2i", 0.236, 0.8873, 0.2114]], "relaxed_in": "r²SCAN+rVV10", "starting_structure": "a measured one from the Crystallography Open Database"}, "ground_state": {"method": "r²SCAN+rVV10", "program": "dft", "energy_above_hull_meV_per_atom": 224, "band_gap_eV": 2.88, "magnetic_order": "none"}, "notes_on_the_results": {"notes": ["The gap with spin–orbit coupling is HSE06's, less the 0.01 eV that the coupling takes from the gap in r²SCAN on this structure.", "The remaining notes are on the crystal's structure and ground state.", "Its volume ends 7% smaller than in the measured structure from which it began. The calculation leaves out thermal and zero-point expansion."]}, "run_times": {"this_property": ["HSE06 single point with band energies (62 atoms, 18 k-points, bands at 6 k-points): 27 s on 32 vCPUs (AMD EPYC).", "r²SCAN single point, 2 runs (62 atoms): 7 s (18 k-points) and 17 s (80 k-points) on 16 vCPUs (AMD EPYC).", "r²SCAN single point with band energies, 2 runs (62 atoms, 18 k-points): 23 s (bands at 53 k-points) and 83 s (bands at 96 k-points) on 16 vCPUs.", "r²SCAN+SOC single point with band energies (62 atoms, 18 k-points, with a search for the band edges over many further k-points): 25 s on 16 vCPUs (AMD EPYC).", "Together these used 56 vCPU-minutes.", "Of these, the runs added for a study of the band edges with spin–orbit coupling (methods run: r²SCAN, r²SCAN+SOC) used 41 vCPU-minutes.", "A calculation may also rest on runs that weren't added for it."]}}